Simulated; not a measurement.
{"formula": "ZrNb", "space_group": "P4/nmm", "property": "orbital make-up of the electronic states", "method": {"name": "r²SCAN, with Löwdin's projections of the states", "program": "our DFT code", "known_error": "In our tests on 61 crystals, our DFT code and VASP agreed within 0.05 eV on a centre and 1 point on a share nine times in ten, but another choice of orbitals often changes a share by 10 to 60% of itself, and typically moves a centre by 0.1 eV, or by 0.3 for an early metal's d and 0.7 for a metal's p."}, "notes": ["Our DFT code projects the states on free atoms' orbitals, made orthogonal by Löwdin's method, and our own script averages over energy, so counts and shares are approximate.", "A shell's centre is the mean energy of the middle 80% of its filled states, over all its element's atoms, and its marks are the means around their 10% and 90% points. Its count includes its share of the bonds, so a formally empty shell has one too.", "Energies are from the Fermi level, and states are counted down to −17 eV. A shell may have gaps between its marks, so its centre is a mean and needn't be a level. Weight in a distant band can pull a mark far out, and the centre too.", "Densities of states are of both spins, and are converged to about 5%, except beside narrow peaks and in dips. Those at the Fermi level are averaged over about 0.1 eV, so beside a steep edge they take in its tail.", "The rest of the states lies in shells that aren't named, such as most elements' outer s, or in no orbital, as between the atoms. Most metals' empty p shells aren't projected on, so their neighbours' counts and shares take in part of that weight."], "values": {"filled_shells": {"Zr 4d": {"electrons_per_atom": 3.1, "centre_eV": -1.4, "lower_mark_eV": -2.9, "upper_mark_eV": -0.3}, "Nb 4d": {"electrons_per_atom": 4.3, "centre_eV": -1.64, "lower_mark_eV": -3.1, "upper_mark_eV": -0.4}}, "states_at_the_fermi_level_per_eV_per_atom": 1.38, "mean_states_per_eV_per_atom_in_ranges_from_the_fermi_level": {"−1.5 to 0 eV": 1.43, "−0.3 to 0 eV": 1.25, "0 to 0.3 eV": 1.41, "0 to 1.5 eV": 0.94}, "shares_at_the_fermi_level_percent": {"Zr 4d": 47, "Nb 4d": 39, "the rest": 14}, "states_at_the_fermi_level_per_eV_per_atom_of_its_element": {"Zr 4d": 1.31, "Nb 4d": 1.07}}, "structure": {"origin_choice": 2, "cell": {"a": 3.379, "c": 7.212}, "sites": [["Zr", "2c", 0.25, 0.25, 0.146], ["Nb", "2c", 0.25, 0.25, 0.5995]], "relaxed_in": "r²SCAN", "starting_structure": "a calculated one from the Alexandria database"}, "ground_state": {"method": "r²SCAN", "program": "our DFT code", "energy_above_hull_meV_per_atom": 55, "magnetic_order": "none"}, "notes_on_the_results": {"notes": ["Within 1.5 eV of the Fermi level the density of states, per eV and atom and averaged over about 0.1 eV, is highest (1.89) at −1.25 eV. It stays above half of that from −1.58 to +0.68 eV, which reaches beyond those 1.5 eV. Within 1.5 eV of the Fermi level it is lowest (0.54) at +1.10 eV."]}, "run_times": {"this_property": ["Our DFT code, r²SCAN single point with density of states (4 atoms, 605 k-points, 3,249-point k-mesh for the density of states): 15 s on 4 vCPUs (AMD EPYC)."]}}